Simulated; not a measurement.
{"formula": "Gd2Ti4O11", "space_group": "C2/c", "property": "surface energy and band edges", "of": {"face": "(0 0 1)", "termination": "2 O, with GdTiO at 0.46 Å beneath it as cut"}, "method": {"name": "r²SCAN on a slab, with HSE06 for the band edges that are marked so", "program": "dft", "known_error": "Magnets with a gap are untested, and on ten faces of other crystals ionisation energies were on average 0.8 eV too low in r²SCAN and 0.4 eV off in HSE06, and up to 1.7 and 1.1 too low."}, "notes": ["The slab was started in the crystal's magnetic order, and no other was tried at the face.", "The band edges are the crystal's own, and leave out the face's states in the gap.", "The moments are sizes, for each element's outermost atoms, however deep those lie. Each is within a sphere whose radius is about 0.4 of its atom's shortest bond, so a change in that bond at the face changes the value by that alone.", "The cut breaks 11.8 Gd–O (2.31 to 2.57 Å) and 5.9 Ti–O (1.90 Å) bonds per nm², for the two new faces together.", "The slab's atoms weren't shaken in DFT, so any distortion that orders the orbitals at the face may have been missed. In our tests with a U on six faces whose ions have a choice of orbitals, shaking lowered two surface energies, by 12 and 23%.", "The slab is bare and stoichiometric. A learned potential (PET-OMat, with Tb for Gd) chose its cut and starting positions, from which r²SCAN relaxed it, with its middle held. A reconstruction may have been missed.", "The remaining notes are on the crystal's structure and ground state.", "In a wide-gap oxide of Ti, V, Nb, Ta, Mo or W, the gap in r²SCAN is typically 0 to 15% below the measured edge of absorption, by our tests.", "r²SCAN can choose the wrong magnetic order, or give one to a crystal that really has none."], "caution": "The crystal's structure or ground state is in some doubt; see the notes after the results.", "values": {"surface_energy_J_per_m2": 1.11, "ionisation_energy_eV": 6.81, "electron_affinity_eV": 3.17, "ionisation_energy_hse06_eV": 7.54, "electron_affinity_hse06_eV": 2.66, "gap_at_face_eV": 3.32, "filled_surface_states_above_valence_top_eV": 0.32, "tensile_surface_stress_averaged_over_directions_N_per_m": 2.0, "outer_atoms_move_out_from_slab_middle_A": {"O": 0.03}, "moment_within_spheres_of_topmost_atoms_μB": {"Gd": 6.82}, "their_moment_within_spheres_in_the_crystal_μB": {"Gd": 6.86}}, "structure": {"cell": {"a": 13.386, "b": 5.061, "c": 12.589, "beta": 108.85}, "sites": [["Gd", "8f", 0.1976, 0.0071, 0.0939], ["Ti", "8f", 0.0306, 0.4474, 0.9027], ["Ti", "8f", 0.1123, 0.0592, 0.3096], ["O", "4e", 0, 0.3472, 0.25], ["O", "8f", 0.0462, 0.1395, 0.6671], ["O", "8f", 0.0688, 0.347, 0.0564], ["O", "8f", 0.1401, 0.2748, 0.4416], ["O", "8f", 0.1607, 0.2325, 0.9025], ["O", "8f", 0.2212, 0.1764, 0.2757]], "relaxed_in": "r²SCAN", "starting_structure": "a guess, made by putting other elements into another crystal's structure, and relaxing or resizing it with learned potentials", "slab": {"atoms": 68, "thickness_A": 23.8, "surface_cell": {"a": 5.06, "b": 7.16, "gamma": 110.7}}}, "ground_state": {"method": "r²SCAN", "program": "dft", "energy_above_hull_meV_per_atom": 0, "magnetic_order": "antiferromagnetic", "kind_of_order_is_decided_in_this_method": false}, "notes_on_the_results": {"notes": ["The remaining notes are on the crystal's structure and ground state.", "The magnetic order is undecided, since the lowest states are too close to rank with confidence."]}, "run_times": {"this_property": ["The learned potential PET-OMat, first guess at the structure, which DFT may not use (34 atoms): 9 s on 4 vCPUs (Intel Xeon).", "The learned potential PET-OMat, screening and relaxations of candidate slabs, 4 runs: from 1.7 min (at most 96 atoms, 1 face) to 13 min (at most 200 atoms, 9 faces) on 16 vCPUs (AMD EPYC), summing to 22 min.", "r²SCAN relaxation in a fixed cell, 6 runs (spin-polarised, cell with vacuum): from 74 s (34 atoms, 12 k-points, 6 steps) to 8.6 min (102 atoms, 8 k-points, 9 steps) on 16 vCPUs, summing to 19 min.", "r²SCAN single point, 12 runs (spin-polarised): from 18 s (34 atoms, 36 k-points) to 2.6 min (68 atoms, 8 k-points, cell with vacuum) on 16 vCPUs, summing to 13 min.", "r²SCAN single point with band energies, 5 runs (spin-polarised): from 25 s (34 atoms, 16 k-points, bands at 1 k-point) to 4.2 min (68 atoms, 12 k-points, bands at 29 k-points, cell with vacuum) on 16 vCPUs, summing to 11 min.", "HSE06 single point with band energies (34 atoms, 16 k-points, bands at 2 k-points, spin-polarised): 2.0 min on 16 vCPUs (AMD EPYC).", "HSE06 single point, 3 runs (spin-polarised, cell with vacuum): from 1.7 min to 7.1 min (both of those: 68 atoms, 3 k-points) on 16 vCPUs, summing to 11 min.", "Together these used 21 vCPU-hours.", "These runs were for 3 cuts of its faces together."]}}